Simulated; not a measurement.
{"property": "hyperfine couplings of a paramagnetic defect, as ESR and ENDOR would see them", "host": "monoclinic ZrO₂", "formula": "ZrO2", "defect": "Al on a site of Zr next to N on a site of O", "symbol": "Al_Zr–N_O", "charge": 3, "spin_S": "1/2", "lies_on": "site 2 of O's 2 kinds (3 Zr at a mean 2.09 Å in the crystal)", "method": "Every coupling is calculated by DFT, and not measured, in the plane-wave PAW program VASP 6.6.1 (a patched build), with the tensors as in Szász, Hornos, Marsman and Gali (Phys. Rev. B 88, 075202). Each is under its method's name: the screened hybrid HSE06; DD-PBE0, an unscreened hybrid with a share of 1/ε∞ = 0.206 of exact exchange (with ε∞ from r²SCAN in our DFT code); the meta-GGA r²SCAN; or the GGA PBEsol. With less exact exchange a trapped carrier tends to spread further. The cell has 144 sites, on r²SCAN's lattice from our DFT code, with the Γ point alone, a cutoff of 400 eV and the PAW files Al_GW, N, O and Zr_sv_GW. The starting structure and the spin came from an earlier search over sites, shapes and spins, in r²SCAN and HSE06 in our DFT code. HSE06 relaxed it at that spin, aiming at forces under 0.05 eV/Å. Each method was then made self-consistent at that one structure and spin, from HSE06's orbitals. The contact term includes VASP's perturbative term for the core's polarisation at N and O, which VASP finds with a GGA's potential in every method. It leaves out the frozen core's polarisation at Al and Zr. The calculation is scalar-relativistic, with no spin–orbit coupling, and so has no g shift and no orbital term. It has no vibrations either. Nuclear spins, moments and abundances are from EasySpin's table, after Stone (IAEA INDC(NDS)-0658 and 0650).", "lab_check": "For nuclei other than transition-metal guests' own, the method passed its check against 73 measured couplings of 45 centres: HSE06's median error in a coupling's size was 7%, with 65 within 30%. DD-PBE0's was 7%, r²SCAN's 10% and PBEsol's 19%. HSE06's median error in 16 measured quadrupole couplings' sizes was 8%, and 58 of 71 centres had the point group of their source's model. Signs weren't checked, and many of the measured values were read from abstracts or from others' tables. Another 8 measured centres have no finished calculation.", "known_error": "In tests in HSE06 on a few centres, the largest coupling of the atom with the most spin changed by up to 7% in a cell twice as large (5 centres, in SiC, AlN, Si₃N₄ and HfO₂), by up to 3% with a higher cutoff and finer grids (9 centres), and by under 1% when relaxed further (10). In the first two of those tests, weaker couplings changed by up to 11% and 6%. All of those were at the Γ point. For five more centres in smaller cells of InGaZnO₄, In₂O₃ and ZnO, three of them at a mean-value point, the higher cutoff and finer grids changed none by over 4%. In narrower gaps the spin reaches further, and the errors are larger: for Se⁺ in Si, in PBEsol, 512 sites on a mesh changed the nearest Si's coupling by about 20%, and a weaker one by over a factor of two. Each PAW file was tested on a few small radicals or free ions, against all-electron X2C in PySCF in the same functional, with the coupling's operator by our own code. Each isotope below has VASP's error in a for the worst test with s-like spin, and for the worst with pure p or d spin, whose a comes from polarisation alone, where there was such a test. Those errors are percentages of the all-electron HSE06 value, and a positive one lies on the side away from zero. With p or d spin, much of r²SCAN's and PBEsol's difference from HSE06 in a is this error in the core's treatment, so b and the atoms' spins compare the functionals more fairly. The field gradients weren't tested in that way. Quadrupole couplings of B, Zn, Ga, Ge and In may be somewhat off. Searching 61 defects again, with three times the random moves, found a lower state at 7 of their 183 stable charges (4%).", "definitions": "Couplings are for H = S·A·I, with the state's whole spin S, and include the sign of the isotope's magnetic moment. The isotropic part a is the contact term. The axial part b is half of the dipolar principal value of largest size, so an axial tensor has a + 2b along its axis and a − b across it. At g = 2, 28.0 MHz splits a line by 1 mT. Vzz is the electric field gradient's principal value of largest size, and η is |Vxx − Vyy|/|Vzz|. In the methods other than HSE06, b and Vzz are from the principal values whose axes lie nearest to HSE06's. An atom's spin is the net spin, in electrons, of all the space that is nearer to it than to any other atom, so a vacancy's is shared among its neighbours. The parts by angular momentum are those within its PAW sphere, which misses much of a diffuse orbital and can take in some of a neighbour's. Places are in Å from the defect's middle. They and the axes are in the Cartesian frame of the primitive cell below. A small v is a vacancy.", "notes": ["The quadrupole coupling of Al may be somewhat too small, through its PAW file.", "A small a of Zr is rough, and wasn't used in finding the point group. The couplings were calculated with VASP's fine grid doubled. "], "structure_in_HSE06": {"in_words": "One Al lies 0.91 Å from a 7-fold site of Zr, with 4 O at 1.81 to 1.89 Å and 1 N at 1.92 Å. One N lies between the sites, with 2 O at 1.30 to 1.35 Å, 1 Al at 1.92 Å and 1 Zr at 2.86 Å. A 3-fold site of O is empty, 2.80 Å from the Al and 1.83 Å from the N. Those two atoms are 1.92 Å apart.", "atoms_as_element_x_y_z_spin": ["Al 1.45 -0.08 0.27 0.01", "N -0.29 -0.77 -0.13 0.56", "O -0.76 -1.63 0.72 0.24", "O -0.45 -1.14 -1.42 0.11", "O 1.37 1.22 1.52 0.00", "O 2.17 -1.35 -0.86 0.01", "O 1.68 1.25 -1.04 0.00", "O 1.72 -1.26 1.72 0.00", "O -3.19 1.31 -0.95 0.01", "Zr -2.46 2.54 0.69 0.00", "Zr -2.05 0.15 -2.19 0.01", "O -1.52 1.56 2.29 0.00", "O 3.92 0.79 -0.09 0.00", "O -0.71 1.57 -2.68 0.00", "O -0.62 3.38 0.80 0.00", "Zr 2.88 2.45 0.59 0.00", "O -3.06 -1.39 -0.84 0.00", "Zr 3.28 0.19 -2.10 0.00"]}, "spin_on_all_atoms_by_element": {"HSE06": {"Al": 0.01, "N": 0.56, "O": 0.39, "Zr": 0.04}, "DD-PBE0": {"Al": 0.01, "N": 0.55, "O": 0.4, "Zr": 0.04}, "r²SCAN": {"Al": 0.01, "N": 0.55, "O": 0.4, "Zr": 0.04}, "PBEsol": {"Al": 0.01, "N": 0.5, "O": 0.43, "Zr": 0.06}}, "isotopes": {"¹⁴N": {"I": "1", "γ/2π_MHz/T": 3.078, "Q_barn": 0.02044, "natural_abundance_percent": 99.632, "tests_on_radicals": {"with s-like spin": {"all_electron_a_in_HSE06_MHz": 127, "VASP's_error_percent": {"HSE06": 2, "r²SCAN": 13, "PBEsol": 5}}, "with pure p spin": {"all_electron_a_in_HSE06_MHz": 26.2, "VASP's_error_percent": {"HSE06": 6, "r²SCAN": 67, "PBEsol": 22}}, "VASP's_error_in_b_in_HSE06_percent": 3}}, "²⁷Al": {"I": "5/2", "γ/2π_MHz/T": 11.103, "Q_barn": 0.1466, "natural_abundance_percent": 100.0, "tests_on_radicals": {"with s-like spin": {"all_electron_a_in_HSE06_MHz": 640, "VASP's_error_percent": {"HSE06": -1, "r²SCAN": -5, "PBEsol": 0}}, "with pure p spin": {"all_electron_a_in_HSE06_MHz": -118, "VASP's_error_percent": {"HSE06": 4, "r²SCAN": 11, "PBEsol": -4}}, "VASP's_error_in_b_in_HSE06_percent": 0}}, "¹⁷O": {"I": "5/2", "γ/2π_MHz/T": -5.774, "Q_barn": -0.0256, "natural_abundance_percent": 0.038, "tests_on_radicals": {"with s-like spin": {"all_electron_a_in_HSE06_MHz": -275, "VASP's_error_percent": {"HSE06": 3, "r²SCAN": 15, "PBEsol": 6}}, "with pure p spin": {"all_electron_a_in_HSE06_MHz": -58.8, "VASP's_error_percent": {"HSE06": 5, "r²SCAN": 69, "PBEsol": 19}}, "VASP's_error_in_b_in_HSE06_percent": 2}}, "⁹¹Zr": {"I": "5/2", "γ/2π_MHz/T": -3.975, "Q_barn": -0.176, "natural_abundance_percent": 11.22, "tests_on_radicals": {"with pure d spin": {"all_electron_a_in_HSE06_MHz": 241, "VASP's_error_percent": {"HSE06": 16, "r²SCAN": 58}}, "with s-like spin": {"all_electron_a_in_HSE06_MHz": -255, "VASP's_error_percent": {"HSE06": -12, "r²SCAN": -9, "PBEsol": -10}}, "VASP's_error_in_b_in_HSE06_percent": 0}}}, "about_the_shells": "No symmetry was imposed on the runs. The approximate point group has those of the crystal's operations that keep the nearby atoms within 0.07 Å (0.2 Å in a flexible network, if its bonds match), and the main spins and their couplings within 15%, in HSE06 or on a mesh if one was run. Spins and tensors are averaged over it, since the supercell and its k-point often have less symmetry than the defect. Where they split like nuclei by more than that, the group found is too low. A shell is the nuclei of one element that lie about as far from the defect's middle and whose principal values match within about 5% of the largest, by symmetry or by chance. Its values are their mean, and its place, neighbours and axis are those of one of them. Only the defect's own atoms, those with the most spin and the most strongly coupled are given, and none that lies nearly as close to the defect's image in the next cell. The values are for one frozen structure, whose spin can be gathered on fewer atoms than ESR finds. A real centre that hops or tunnels between like distortions shows their average, and one on another of the host's sites may differ.", "approximate_point_group": "C1", "shells": [{"nucleus": "¹⁴N", "count": 1, "role": "the defect's own and the one with the most spin in HSE06", "place_Å": "-0.29 -0.77 -0.13", "neighbours": "2 O at 1.30 to 1.35 Å, 1 Al at 1.92 Å and 1 Zr at 2.86 Å", "spin_on_each_atom": {"HSE06": 0.563, "DD-PBE0": 0.553, "r²SCAN": 0.545, "PBEsol": 0.497}, "spin_in_its_sphere_in_HSE06": {"s": 0.021, "p": 0.397}, "isotropic_a_MHz": {"HSE06": 40.3, "DD-PBE0": 37.1, "r²SCAN": 50.9, "PBEsol": 23.1}, "core's_part_of_a_in_HSE06_MHz": -33.3, "axial_b_MHz": {"HSE06": 34.1, "DD-PBE0": 33.5, "r²SCAN": 33.7, "PBEsol": 29.2}, "principal_values_in_HSE06_MHz": [108, 6.77, 5.59], "axis_of_b_in_HSE06": "0.82 -0.57 -0.01", "quadrupole_coupling_eQVzz/h_MHz": {"HSE06": 4.73, "DD-PBE0": 4.73, "r²SCAN": 4.78, "PBEsol": 4.63}, "η_in_HSE06": 0.4}, {"nucleus": "²⁷Al", "count": 1, "role": "the defect's own", "place_Å": "1.45 -0.08 0.27", "from_the_nearest_atom_with_the_most_spin_Å": 1.92, "neighbours": "4 O at 1.81 to 1.89 Å and 1 N at 1.92 Å", "spin_on_each_atom": {"HSE06": 0.011, "DD-PBE0": 0.011, "r²SCAN": 0.01, "PBEsol": 0.013}, "spin_in_its_sphere_in_HSE06": {"s": 0.002, "p": 0.004, "d": 0.004}, "isotropic_a_MHz": {"HSE06": 18.0, "DD-PBE0": 19.0, "r²SCAN": 16.0, "PBEsol": 23.2}, "axial_b_MHz": {"HSE06": 3.98, "DD-PBE0": 3.99, "r²SCAN": 3.71, "PBEsol": 3.85}, "principal_values_in_HSE06_MHz": [25.9, 14.3, 13.6], "axis_of_b_in_HSE06": "0.79 0.58 0.19", "quadrupole_coupling_eQVzz/h_MHz": {"HSE06": 11.1, "DD-PBE0": 11.1, "r²SCAN": 10.6, "PBEsol": 10.6}, "η_in_HSE06": 0.73}, {"nucleus": "¹⁷O", "count": 1, "place_Å": "-0.76 -1.63 0.72", "from_the_nearest_atom_with_the_most_spin_Å": 1.3, "neighbours": "1 N at 1.30 Å and 2 Zr at 2.18 to 2.40 Å", "spin_on_each_atom": {"HSE06": 0.236, "DD-PBE0": 0.238, "r²SCAN": 0.233, "PBEsol": 0.238}, "spin_in_its_sphere_in_HSE06": {"s": 0.004, "p": 0.185}, "isotropic_a_MHz": {"HSE06": -24.9, "DD-PBE0": -22.3, "r²SCAN": -34.9, "PBEsol": -10.6}, "core's_part_of_a_in_HSE06_MHz": 33.6, "axial_b_MHz": {"HSE06": -42.3, "DD-PBE0": -42.2, "r²SCAN": -41.3, "PBEsol": -39.8}, "principal_values_in_HSE06_MHz": [-110, 18.5, 16.3], "axis_of_b_in_HSE06": "0.78 -0.61 -0.09", "quadrupole_coupling_eQVzz/h_MHz": {"HSE06": -11.6, "DD-PBE0": -11.5, "r²SCAN": -11.5, "PBEsol": -10.8}, "η_in_HSE06": 0.5}, {"nucleus": "¹⁷O", "count": 1, "place_Å": "-0.45 -1.14 -1.42", "from_the_nearest_atom_with_the_most_spin_Å": 1.35, "neighbours": "1 N at 1.35 Å and 2 Zr at 2.19 to 2.31 Å", "spin_on_each_atom": {"HSE06": 0.109, "DD-PBE0": 0.112, "r²SCAN": 0.115, "PBEsol": 0.121}, "spin_in_its_sphere_in_HSE06": {"s": 0.002, "p": 0.078}, "isotropic_a_MHz": {"HSE06": -11.1, "DD-PBE0": -10.2, "r²SCAN": -18.3, "PBEsol": -5.95}, "core's_part_of_a_in_HSE06_MHz": 14.5, "axial_b_MHz": {"HSE06": -20.8, "DD-PBE0": -20.8, "r²SCAN": -21.3, "PBEsol": -20.6}, "principal_values_in_HSE06_MHz": [-52.7, 10.9, 8.51], "axis_of_b_in_HSE06": "0.80 -0.57 -0.17", "quadrupole_coupling_eQVzz/h_MHz": {"HSE06": -12.8, "DD-PBE0": -12.7, "r²SCAN": -12.5, "PBEsol": -11.8}, "η_in_HSE06": 0.55}, {"nucleus": "⁹¹Zr", "count": 1, "place_Å": "1.07 -2.49 -2.51", "from_the_nearest_atom_with_the_most_spin_Å": 3.23, "neighbours": "7 O at 2.07 to 2.31 Å", "spin_on_each_atom": {"HSE06": 0.012, "DD-PBE0": 0.012, "r²SCAN": 0.013, "PBEsol": 0.015}, "spin_in_its_sphere_in_HSE06": {"s": 0.003, "p": 0.002, "d": 0.006}, "isotropic_a_MHz": {"HSE06": -19.6, "DD-PBE0": -19.9, "r²SCAN": -19.9, "PBEsol": -21.9}, "axial_b_MHz": {"HSE06": -3.12, "DD-PBE0": -3.2, "r²SCAN": -3.27, "PBEsol": -3.71}, "principal_values_in_HSE06_MHz": [-25.9, -16.7, -16.4], "axis_of_b_in_HSE06": "0.64 -0.58 -0.51", "quadrupole_coupling_eQVzz/h_MHz": {"HSE06": -45.2, "DD-PBE0": -45.1, "r²SCAN": -44.2, "PBEsol": -44.7}, "η_in_HSE06": 0.13}, {"nucleus": "¹⁷O", "count": 1, "place_Å": "2.17 -1.35 -0.86", "from_the_nearest_atom_with_the_most_spin_Å": 2.63, "neighbours": "1 Al at 1.84 Å and 3 Zr at 2.21 to 2.28 Å", "spin_on_each_atom": {"HSE06": 0.011, "DD-PBE0": 0.012, "r²SCAN": 0.013, "PBEsol": 0.014}, "spin_in_its_sphere_in_HSE06": {"p": 0.009}, "isotropic_a_MHz": {"HSE06": -2.74, "DD-PBE0": -2.65, "r²SCAN": -3.31, "PBEsol": -2.16}, "core's_part_of_a_in_HSE06_MHz": 1.48, "axial_b_MHz": {"HSE06": -2.2, "DD-PBE0": -2.21, "r²SCAN": -2.45, "PBEsol": -2.35}, "principal_values_in_HSE06_MHz": [-7.14, -0.59, -0.51], "axis_of_b_in_HSE06": "0.88 -0.23 -0.42", "quadrupole_coupling_eQVzz/h_MHz": {"HSE06": 1.07, "DD-PBE0": 1.04, "r²SCAN": 0.9, "PBEsol": 0.91}, "η_in_HSE06": 0.91}, {"nucleus": "⁹¹Zr", "count": 1, "place_Å": "0.17 -2.41 2.79", "from_the_nearest_atom_with_the_most_spin_Å": 3.38, "neighbours": "7 O at 2.03 to 2.40 Å", "spin_on_each_atom": {"HSE06": 0.005, "DD-PBE0": 0.005, "r²SCAN": 0.005, "PBEsol": 0.007}, "spin_in_its_sphere_in_HSE06": {"s": 0.001, "d": 0.002}, "isotropic_a_MHz": {"HSE06": -4.95, "DD-PBE0": -5.08, "r²SCAN": -4.58, "PBEsol": -5.42}, "axial_b_MHz": {"HSE06": -1.08, "DD-PBE0": -1.11, "r²SCAN": -1.1, "PBEsol": -1.27}, "principal_values_in_HSE06_MHz": [-7.11, -3.92, -3.81], "axis_of_b_in_HSE06": "0.41 -0.23 0.88", "quadrupole_coupling_eQVzz/h_MHz": {"HSE06": -40.8, "DD-PBE0": -40.7, "r²SCAN": -40.0, "PBEsol": -40.0}, "η_in_HSE06": 0.6}, {"nucleus": "⁹¹Zr", "count": 1, "place_Å": "-2.05 0.15 -2.19", "from_the_nearest_atom_with_the_most_spin_Å": 2.86, "neighbours": "6 O at 2.01 to 2.28 Å and 1 N at 2.86 Å", "spin_on_each_atom": {"HSE06": 0.014, "DD-PBE0": 0.015, "r²SCAN": 0.017, "PBEsol": 0.023}, "spin_in_its_sphere_in_HSE06": {"s": 0.001, "d": 0.009}, "isotropic_a_MHz": {"HSE06": 4.21, "DD-PBE0": 4.27, "r²SCAN": 3.74, "PBEsol": 4.13}, "axial_b_MHz": {"HSE06": -1.93, "DD-PBE0": -1.97, "r²SCAN": -1.97, "PBEsol": -2.23}, "principal_values_in_HSE06_MHz": [6.67, 5.61, 0.34], "axis_of_b_in_HSE06": "-0.46 0.80 0.37", "quadrupole_coupling_eQVzz/h_MHz": {"HSE06": 57.4, "DD-PBE0": 57.2, "r²SCAN": 57.0, "PBEsol": 55.9}, "η_in_HSE06": 0.28}], "agreement_between_methods": {"about": "Each is against HSE06. The overlap is 1 − Σ|s − s′|/Σ(|s| + |s′|) over all atoms, and is 1 where their spins are the same. The counts and the mean are over the shells above that have a principal value of 5 MHz or more in HSE06, and the mean is of the changes' sizes, in the principal value whose axis lies nearest to that of HSE06's largest. DD-PBE0 has nearly HSE06's share of exact exchange in this host, so their agreement is little test.", "DD-PBE0": {"overlap_of_the_atoms'_spins": 0.99, "shells_with_the_same_sign_of_a": "8 of 8", "same_strongest_shell": true, "mean_change_in_the_largest_principal_value_percent": 2}, "r²SCAN": {"overlap_of_the_atoms'_spins": 0.98, "shells_with_the_same_sign_of_a": "8 of 8", "same_strongest_shell": false, "mean_change_in_the_largest_principal_value_percent": 9}, "PBEsol": {"overlap_of_the_atoms'_spins": 0.93, "shells_with_the_same_sign_of_a": "8 of 8", "same_strongest_shell": true, "mean_change_in_the_largest_principal_value_percent": 13}}, "host_crystal": {"space_group": "P2_1/c", "primitive_cell_Å": ["5.1534 0.0000 -0.0098", "0.0000 5.2249 0.0000", "-0.8617 0.0000 5.2606"], "supercell_matrix": [[-1, -2, -1], [1, -2, 1], [-2, 1, 1]], "nearest_image_Å": 12.5}, "run_times": ["a rough start in PBEsol or PBEsol+U, an HSE06 relaxation, and the couplings in HSE06 and then in the three other methods, in VASP (144 atoms): 14,322 s on 16 vCPUs (Intel Xeon)."]}